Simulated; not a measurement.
{"material": "amorphous Si₆₃B₃₇ oxynitride with 12% N", "family": "silicate glasses and oxynitrides", "design": {"base": "B", "second": "Si", "second_percent": 63, "third": null, "third_percent": 0, "fourth": null, "fourth_percent": 0, "nitrogen": 12}, "nominal_atomic_percent": {"B": 13.64, "N": 7.58, "O": 55.55, "Si": 23.23}, "method": "One cell of this glass, which learned potentials quenched from the melt and DFT then relaxed. One cell's values scatter about the glass's. Springs kept the hot anions from pairing. So fast a quench leaves more disorder than a real glass has, and the composition may really crystallise or unmix. VASP then calculated the cells in r²SCAN+rVV10 at one k-point, without spin. A cell counts as relaxed if no force is over 0.15 eV/Å. A learned potential proposes how the ions follow a strain or a field, and directions in which it slides are pinned. That can leave one cell's modulus a fifth too high. The moduli are Voigt's averages, an upper bound. Neighbours are counted within 1.32 times the cation's usual distance to its three nearest anions, and their means are over the cations. The mean bond length averages each kind of bond's median. The formation energy is from the elements' crystals and molecules, whose runs had their own cutoff and k-meshes, with no correction. The electrons' responses are plain r²SCAN's. The spectrum is of independent electrons on a finer mesh, with the empty bands raised by HSE06's shift. Tauc's line is fitted where α is 30,000 to 200,000 per cm, and no gap is given where it ends well below the cells' lowest transitions. The index is at 633 nm, from ε∞ in a finite field, with that spectrum's dispersion.", "check_against_measurements": {"summary": "Against measurements on dense films and bulk glasses of oxides and oxynitrides, this method's mean error, and its root-mean-square error in a change, were: density 1% low and 5% (45 cases); Young's modulus 18% low and 21% (29 cases); index 1% high and 3% (34 cases); dielectric constant κ 3% low and 37% (76 cases); Tauc gap 13% low and 23% (31 cases, and 1 with no value). Over amorphous materials of all sorts, they were 1% high and 2% for 50 bond lengths, and 1% high and 13% for 53 coordination numbers. No formation energy or thermal conductivity was compared.", "properties": {"density": {"bar": "met", "least_change_taken_as_resolved": "12%"}, "Young's modulus": {"bar": "missed, with an error in a change of 21% (23% among films), against a bar of 11% and 64% for predicting no change", "least_change_taken_as_resolved": "26%"}, "refractive index": {"bar": "missed, with an error in a change of 4.1% among films, against a bar of 3.5% and 19% for predicting no change", "least_change_taken_as_resolved": "7%"}, "dielectric constant κ": {"bar": "missed, with an error in a change of 37% (45% among films), against a bar of 15% and 90% for predicting no change", "least_change_taken_as_resolved": "57%"}, "Tauc gap": {"bar": "missed, with an error in a change of 23%, against a bar of 9% and 39% for predicting no change", "least_change_taken_as_resolved": "26%"}, "mean bond length": {"bar": "missed, with an error in a change of 2.7% among films, against a bar of 2% and 22% for predicting no change", "least_change_taken_as_resolved": "4%"}, "mean coordination number": {"bar": "missed, with an error in a change of 13% (15% among films), against a bar of 10% and 69% for predicting no change", "least_change_taken_as_resolved": "17%"}}}, "caution": "Some of these results are doubtful; see the notes after them.", "atoms_in_the_cell": {"B": 13, "N": 7, "O": 55, "Si": 23}, "density_g_per_cm3": 2.197, "youngs_modulus_gpa": 62.362, "mean_coordination": 3.639, "mean_bond_length_angstrom": 1.561, "formation_energy_ev_per_atom": -2.594, "static_dielectric_constant": 3.929, "refractive_index": 1.515, "tauc_gap_ev": 6.425, "bulk_modulus_gpa": 38.722, "shear_modulus_gpa": 25.318, "electronic_dielectric_constant": 2.267, "hse06_gap_between_levels_at_gamma_ev": 5.894, "failures": [], "structure_from_the_learned_potential": {"cubic_cell_side_angstrom": 11.003, "positions_angstrom": {"B": [[0.12, 10.146, 9.098], [7.274, 4.085, 0.725], [10.267, 3.342, 6.529], [8.882, 7.37, 8.106], [9.234, 3.256, 1.898], [7.85, 0.146, 5.32], [6.48, 1.198, 7.356], [6.381, 9.11, 5.301], [10.449, 0.067, 4.386], [4.739, 5.57, 2.939], [7.242, 8.157, 8.597], [9.357, 1.3, 3.401], [10.777, 1.679, 9.672]], "N": [[9.074, 0.552, 4.634], [8.551, 2.16, 2.573], [1.292, 5.576, 6.41], [6.871, 1.056, 5.966], [10.739, 0.853, 3.174], [7.182, 8.909, 2.353], [7.795, 6.816, 8.914]], "O": [[5.12, 1.201, 7.658], [0.209, 0.502, 9.116], [2.716, 7.585, 7.66], [5.423, 9.346, 0.479], [10.027, 9.478, 9.584], [1.136, 9.385, 8.633], [6.259, 7.891, 4.681], [8.269, 8.581, 7.74], [5.302, 0.303, 9.955], [9.535, 2.396, 7.169], [6.179, 8.887, 8.973], [7.895, 6.654, 2.808], [3.803, 4.837, 2.308], [1.134, 4.604, 3.819], [5.196, 5.079, 4.122], [1.21, 7.847, 4.135], [5.592, 5.386, 8.682], [10.545, 3.533, 2.131], [10.114, 6.731, 5.187], [2.969, 1.279, 9.581], [9.786, 8.491, 3.272], [3.016, 4.933, 8.383], [10.38, 10.554, 0.891], [4.237, 0.884, 5.171], [1.508, 5.062, 1.183], [6.431, 0.502, 1.787], [3.843, 5.238, 10.744], [5.298, 9.592, 5.964], [9.474, 2.086, 9.717], [5.967, 2.176, 3.649], [8.6, 4.098, 1.037], [2.991, 9.683, 4.625], [3.645, 9.23, 9.49], [7.554, 9.81, 5.212], [0.433, 3.039, 5.872], [7.97, 4.047, 8.7], [10.118, 6.917, 7.778], [2.983, 3.705, 5.265], [9.809, 4.625, 6.594], [5.36, 3.28, 5.927], [1.399, 9.9, 2.556], [4.775, 3.071, 9.44], [9.279, 8.117, 0.732], [0.713, 2.51, 10.213], [5.235, 6.756, 2.469], [2.946, 2.968, 0.622], [6.829, 5.017, 10.857], [3.099, 10.235, 7.128], [10.654, 6.227, 2.593], [4.055, 5.814, 6.249], [6.43, 3.147, 1.262], [7.905, 10.215, 0.079], [0.315, 10.197, 4.97], [7.355, 1.485, 8.357], [1.633, 0.804, 0.93]], "Si": [[5.122, 9.685, 9.936], [0.453, 4.84, 2.382], [2.085, 1.873, 10.82], [8.558, 2.556, 8.469], [1.459, 4.2, 5.332], [10.636, 6.019, 6.532], [0.542, 0.085, 1.877], [9.4, 9.596, 0.052], [2.659, 9.112, 8.211], [7.11, 5.308, 9.28], [5.567, 1.836, 5.169], [6.509, 7.518, 3.128], [1.508, 9.44, 4.092], [4.533, 1.494, 9.169], [3.918, 10.398, 5.738], [6.837, 1.97, 2.317], [4.412, 4.481, 5.401], [10.728, 7.29, 3.821], [3.026, 4.548, 0.94], [6.715, 10.031, 1.193], [2.753, 6.038, 7.206], [4.311, 4.631, 9.317], [8.648, 8.004, 2.219]]}}, "structure_relaxed_by_dft": {"cubic_cell_side_angstrom": 11.007, "positions_angstrom": {"B": [[0.094, 10.167, 9.075], [7.28, 4.093, 0.732], [10.255, 3.352, 6.542], [8.857, 7.393, 8.092], [9.248, 3.258, 1.892], [7.885, 0.158, 5.33], [6.496, 1.188, 7.37], [6.425, 9.108, 5.303], [10.47, 0.073, 4.376], [4.761, 5.533, 2.959], [7.209, 8.168, 8.604], [9.38, 1.309, 3.397], [10.764, 1.697, 9.674]], "N": [[9.105, 0.585, 4.649], [8.568, 2.159, 2.558], [1.282, 5.58, 6.426], [6.89, 1.047, 5.987], [10.753, 0.849, 3.153], [7.184, 8.88, 2.331], [7.789, 6.836, 8.926]], "O": [[5.13, 1.195, 7.661], [0.173, 0.52, 9.106], [2.7, 7.59, 7.68], [5.396, 9.373, 0.493], [10.004, 9.497, 9.565], [1.114, 9.416, 8.602], [6.317, 7.876, 4.694], [8.222, 8.604, 7.727], [5.287, 0.314, 9.965], [9.53, 2.415, 7.207], [6.14, 8.881, 8.998], [7.918, 6.633, 2.801], [3.851, 4.778, 2.314], [1.135, 4.609, 3.835], [5.199, 5.061, 4.157], [1.214, 7.849, 4.115], [5.589, 5.413, 8.702], [10.562, 3.534, 2.129], [10.118, 6.73, 5.165], [2.96, 1.293, 9.549], [9.793, 8.496, 3.237], [3.006, 4.938, 8.404], [10.384, 10.534, 0.879], [4.257, 0.876, 5.177], [1.541, 5.058, 1.21], [6.443, 0.496, 1.812], [3.858, 5.239, 10.763], [5.32, 9.584, 5.943], [9.462, 2.107, 9.749], [6.009, 2.184, 3.674], [8.608, 4.112, 1.04], [3.009, 9.68, 4.613], [3.611, 9.258, 9.505], [7.592, 9.822, 5.215], [0.415, 3.042, 5.879], [7.951, 4.059, 8.719], [10.097, 6.954, 7.755], [2.98, 3.699, 5.302], [9.802, 4.639, 6.591], [5.364, 3.269, 5.962], [1.415, 9.906, 2.538], [4.782, 3.082, 9.433], [9.276, 8.103, 0.698], [0.712, 2.527, 10.195], [5.257, 6.724, 2.491], [2.951, 2.959, 0.6], [6.825, 5.032, 10.876], [3.12, 10.225, 7.122], [10.667, 6.226, 2.58], [4.047, 5.812, 6.272], [6.441, 3.143, 1.265], [7.896, 10.21, 0.083], [0.336, 10.202, 4.954], [7.358, 1.483, 8.384], [1.615, 0.796, 0.887]], "Si": [[5.095, 9.698, 9.951], [0.464, 4.837, 2.391], [2.08, 1.874, 10.798], [8.545, 2.569, 8.499], [1.452, 4.199, 5.35], [10.626, 6.037, 6.528], [0.542, 0.079, 1.858], [9.392, 9.595, 0.036], [2.642, 9.125, 8.213], [7.105, 5.331, 9.3], [5.589, 1.832, 5.189], [6.532, 7.496, 3.136], [1.524, 9.442, 4.076], [4.532, 1.504, 9.16], [3.938, 10.388, 5.732], [6.854, 1.97, 2.327], [4.415, 4.47, 5.438], [10.732, 7.298, 3.801], [3.05, 4.531, 0.952], [6.706, 10.03, 1.203], [2.74, 6.044, 7.224], [4.312, 4.643, 9.327], [8.654, 7.985, 2.191]]}}, "notes_on_the_results": {"known_limit": "Over the 6 cells of amorphous Si₆₃B₃₇ oxynitride with 12% N, 5 of the 82 B atoms have only two neighbours. The learned potential's fast quench often leaves such atoms, so boron's coordination here, and the properties that depend on it, needn't be a real glass's."}, "run_times": ["melt and quench on the learned potential PET-MAD-S 1.6 (with VASP's single points, to correct its pressure), 6 runs (98 to 103 atoms): 5,316 to 6,626 s each on 4 vCPUs (AMD EPYC).", "r²SCAN+rVV10 relaxation in VASP, 6 runs (98 to 103 atoms): 258 to 943 s each on 16 vCPUs (AMD EPYC, Intel Xeon).", "r²SCAN response to a field in VASP, 4 runs (98 to 103 atoms): 578 to 1,351 s each on 16 vCPUs (AMD EPYC, Intel Xeon).", "r²SCAN+rVV10 force constants in VASP, 4 runs (98 to 103 atoms): 548 to 844 s each on 16 vCPUs (AMD EPYC).", "r²SCAN+rVV10 elastic constants in VASP, 6 runs (98 to 103 atoms): 566 to 1,457 s each on 16 vCPUs (AMD EPYC, Intel Xeon).", "HSE06 levels in VASP, 4 runs (98 to 103 atoms): 143 to 188 s each on 16 vCPUs (AMD EPYC).", "r²SCAN optical spectrum in VASP, 4 runs (98 to 103 atoms): 466 to 662 s each on 16 vCPUs (AMD EPYC).", "r²SCAN response to a field in VASP (again, by damped steps, as the Born charges had missed their sum rule), 2 runs (98 to 103 atoms): 1,045 to 1,869 s each on 16 vCPUs (AMD EPYC, Intel Xeon)."]}